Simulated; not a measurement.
{"formula": "Co2RhS4", "space_group": "Imma", "property": "band gap and magnetic moments under pressure", "method": {"name": "r²SCAN, from cells of slightly less and more volume with the shape and atoms relaxed, at 0 K", "program": "dft", "known_error": "In our tests of r²SCAN on nine mostly stiff crystals without moments, the gap's dE/d ln V was on average 1.0 eV from the measured one and its dE/dP 7 meV per GPa, though a soft crystal's error per GPa can be many times that, and those tests say nothing of a magnet's slopes."}, "notes": ["The remaining notes are on the crystal's structure and ground state.", "r²SCAN's large moments can open a gap in a chalcogenide or pnictide of Fe, Co or Ni that is really a metal, as FeSe is, though a real gap may also be over twice as wide.", "r²SCAN can choose the wrong magnetic order, or give one to a crystal that really has none."], "values": {"gap_slope_with_pressure_meV_per_GPa": -35.3, "gap_slope_with_log_volume_eV": 3.74, "least_direct_gap_slope_with_log_volume_eV": 3.03, "log_moment_slope_with_log_volume": 1.05, "hydrostatic_bulk_modulus_GPa": 106}, "structure": {"cell": {"a": 6.781, "b": 6.86, "c": 9.65}, "sites": [["Co", "4c", 0.25, 0.25, 0.25], ["Co", "4e", 0, 0.25, 0.6252], ["Rh", "4a", 0, 0, 0], ["S", "8h", 0, 0.027, 0.2439], ["S", "8i", 0.2357, 0.25, 0.0153]], "relaxed_in": "r²SCAN", "starting_structure": "a calculated one from the Materials Project"}, "ground_state": {"method": "r²SCAN", "program": "dft", "energy_above_hull_meV_per_atom": 6, "band_gap_eV": 0.4, "magnetic_order": "antiferromagnetic"}, "notes_on_the_results": {"notes": ["With 1% less and more volume (steps of 0.01 in ln V), and the shape and atoms relaxed, in the same magnetic order, the pressure changes by +1.08 and −1.04 GPa, which is a bulk modulus of 106 GPa. Each 1% of volume changes a by 0.33%, b by 0.35% and c by 0.33%.", "The r²SCAN gap changes by −38 meV when squeezed and by +37 meV when stretched, so dE/d ln V is 3.74 eV and dE/dP is −35.3 meV per GPa.", "The least direct gap changes by −31 meV when squeezed and by +30 meV when stretched, so its dE/d ln V is 3.03 eV and its dE/dP is −28.6 meV per GPa.", "The integral of the spin density's size, which is 0.35 μB per atom, changes by −1.09% when squeezed and by +1.01% when stretched, so d ln m/d ln V is 1.05."]}, "run_times": {"this_property": ["r²SCAN relaxation in a fixed cell, 6 runs (14 atoms, 192 k-points, spin-polarised): from 25 s (1 step) to 68 s (3 steps) on 16 vCPUs (Intel Xeon), summing to 4.7 min.", "r²SCAN single point with band energies, 3 runs (14 atoms, 192 k-points, spin-polarised): from 24 s (bands at 38 k-points) to 36 s (bands at 48 k-points) on 16 vCPUs (Intel Xeon), summing to 94 s.", "Together these used 99 vCPU-minutes."]}}